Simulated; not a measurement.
{"property": "XPS core-level shifts at a defect", "host": "silicon", "formula": "Si", "space_group": "Fd-3m", "defect": "N on a site of Si next to an interstitial H", "symbol": "N_Si–H_i(0)", "charge": 0, "series": ["Core-level shifts of N in silicon", "Core-level shifts of the host's atoms around a guest on a site of Si next to an interstitial H in silicon"], "method": "Every value is calculated by DFT, and not measured, in the plane-wave PAW program VASP 6.6.1. The cell has 216 sites, on a lattice from r²SCAN in our DFT code, with one mean-value k-point, a cutoff of 410 eV and the PAW files H, N and Si_GW. The start is the lowest state of this charge in an earlier search of many sites, shapes and spins, in r²SCAN and HSE06. Its relaxation is in the meta-GGA r²SCAN, as a closed shell. That state's bonds, charges and core levels are used to choose at most three atoms, within 5.5 Å of the defect. On that structure, r²SCAN, the screened hybrid HSE06 and the GGA PBEsol give each one's binding energy as the difference of two total energies (ΔSCF), without and with a whole core hole. Its electron leaves the cell, the valence electrons relax, and the atoms and the other core electrons are held. The hole has no spin, and there is no spin–orbit coupling. Such an energy holds a constant of the PAW file, so only its shift is given, from a reference in the same supercell. Our own code aligns each cell with the perfect one by its far atoms' core levels, and takes out the potential of a charged defect's images, as Kumagai and Oba's point charges (Phys. Rev. B 89, 195205) in the crystal's calculated static permittivity. The warm-ups start from neutral atoms' density, which in a charged cell draws a harmless warning from VASP's mixer (BRMIX).", "definitions": "A positive shift is to a higher binding energy. It's that between two peaks of one sample, with one Fermi level, in the limit of few defects. A defect that moves the Fermi level also moves all the peaks together, which isn't counted. A charged defect's own potential is counted, with no screening by free carriers or by a nearby defect of the other sign. The initial-state part is from the Kohn–Sham core level in the ground state, and the screening part is the rest, which is negative where the electrons screen the hole better than at the reference. The final state is the one that an SCF with a closed shell reached, and there are no satellites, widths or intensities. Few atoms lie beside a dilute defect, so a shift doesn't show that its peak could be seen. A small v is a vacancy.", "lab_check": "This method missed its lab check, whose mark was a mean miss of 25%. On 36 shifts of a host's atom with one or two known bonds changed, r²SCAN's mean miss was 0.63 eV, or 56% of the measured shifts' mean size (59% in HSE06 and 52% in PBEsol). Of the 34 that were measured at 0.3 eV or more, it gave 33 the right sign and 1 almost no shift, but it gave the smaller shift of Si–H in silicon the wrong sign. All are lines of O, C, Si, Ge or As, so no metal's line was checked, and none was measured at a lone defect in a bulk crystal. They are of the same bond at a surface, at an interface or in a film, where its strain, screening and charge differ. Our shift was too large in 13 of the 14 where our defect was charged (mostly O–H), and too small in 15 of the 22 where it was neutral. On 6 shifts between two forms of a guest, mostly in heavily doped or implanted samples, r²SCAN's mean miss was 2.55 eV (89%), with every sign right. Most of that miss is from two shifts in SiO₂ between forms of opposite charge, which it made about 2.5 times too large.", "known_error": "In our tests in r²SCAN, a cell about twice as large moved 35 shifts at 16 charged defects by a mean 0.02 eV (1.5% of their mean size) and at most 0.08, and 12 shifts at 6 neutral ones by a mean 0.04 eV (6%) and at most 0.15, at a deep defect in silicon. A cutoff of 600 eV with harder PAW files for the light elements moved 20 shifts by a mean 0.01 eV (0.7%). Like atoms' core levels in the perfect cells differ by up to 0.04 eV, and mostly by under 0.01, so a shift of under 0.1 eV means little. Searching 61 defects again, with three times the random moves, found a lower state at 7 of their 183 stable charges (4%).", "notes": ["H has no core level.", "With one k-point, atoms that should be alike beside a deep defect in silicon can differ in their places and shifts, and the most shifted of them is the one given. ", "In our tests on a few gas molecules, the frozen core of this PAW file for Si made Si 2p shifts about 10% larger than all-electron ΔSCF's in PySCF with bonds to F or Cl, and about 20% with bonds to O.", "In the lab check, r²SCAN gave this defect's Si with 1 H at 1.47 Å and 3 Si at 2.32 to 2.33 Å a 2p shift of -0.31 eV from the host's mean line."], "lines": [{"line": "N 1s", "atom": "N1", "which": "the defect's own N", "neighbours_in_r²SCAN": "3 Si at 1.83 to 1.84 Å", "against": "the line of N_Si(-1) in the same crystal", "shift_eV": {"r²SCAN": 0.52, "HSE06": 0.53, "PBEsol": 0.49}, "agreement_between_methods": "The three methods agree on the sign. They span 0.04 eV, or 8% of their mean size.", "parts_in_r²SCAN_eV": {"initial_state": 0.41, "screening": 0.11}, "alignment_and_images_included_in_r²SCAN_eV": 0.21, "reference_sites_in_r²SCAN": [{"neighbours": "3 Si at 1.83 Å"}]}, {"line": "Si 2p", "atom": "Si5", "which": "the Si whose bonds the defect changes most, or one of several such, which is on or near a site of its own, 1.8 Å from the nearest part of the defect", "neighbours_in_r²SCAN": "1 N at 1.83 Å and 3 Si at 2.34 to 2.44 Å", "against": "the line of Si in the perfect crystal", "shift_eV": {"r²SCAN": 0.96, "HSE06": 0.97, "PBEsol": 0.86}, "agreement_between_methods": "The three methods agree on the sign. They span 0.11 eV, or 12% of their mean size.", "parts_in_r²SCAN_eV": {"initial_state": 0.87, "screening": 0.09}, "alignment_and_images_included_in_r²SCAN_eV": -0.03, "reference_sites_in_r²SCAN": [{"neighbours": "4 Si at 2.36 Å"}]}, {"line": "Si 2p", "atom": "Si3", "which": "of the Si at and around the defect, the one with the largest negative initial-state shift, which is on or near a site of its own, 1.5 Å from the nearest part of the defect", "neighbours_in_r²SCAN": "1 H at 1.47 Å and 3 Si at 2.32 to 2.33 Å", "against": "the line of Si in the perfect crystal", "shift_eV": {"r²SCAN": -0.31, "HSE06": -0.33, "PBEsol": -0.33}, "agreement_between_methods": "The three methods agree on the sign. They span 0.02 eV, or 6% of their mean size.", "parts_in_r²SCAN_eV": {"initial_state": -0.49, "screening": 0.18}, "alignment_and_images_included_in_r²SCAN_eV": -0.03, "reference_sites_in_r²SCAN": [{"neighbours": "4 Si at 2.36 Å"}]}], "structure_in_r²SCAN": {"shape": "One N lies 0.79 Å from a 4-fold site of Si, with 3 Si at 1.83 to 1.84 Å and 1 H at 2.01 Å. One H lies between the sites, with 1 Si at 1.47 Å. Those two atoms are 2.01 Å apart.", "largest_force_eV_per_Å": 0.02, "triplet_above_the_closed_shell_at_this_structure_and_k_point_eV": 1.06, "nearest_and_most_shifted_atoms": {"columns": "atom, x, y and z (Å from the defect's middle), and initial-state shift (eV; N 1s and Si 2p) from its own site in the perfect crystal, or for one of the defect's own atoms from its reference", "rows": ["N1 -0.579 0.589 0.573 +0.41", "H2 0.579 -0.589 -0.572 –", "Si3 1.431 -1.428 -1.431 -0.49", "Si4 -1.387 1.394 -0.864 +0.87", "Si5 0.859 1.393 1.381 +0.87", "Si6 -1.384 -0.854 1.380 +0.87", "Si7 2.687 -2.680 0.071 -0.16", "Si8 -0.073 -2.678 -2.687 -0.16", "Si9 2.682 0.082 -2.685 -0.15", "Si10 -2.874 2.880 0.174 -0.12", "Si11 -0.177 2.879 2.869 -0.12", "Si12 -2.872 0.181 2.869 -0.12", "Si13 -0.115 2.730 -2.457 +0.15", "Si14 -2.721 0.120 -2.455 +0.16", "Si15 2.453 2.730 0.111 +0.15", "Si16 2.451 0.120 2.716 +0.16", "Si17 -2.721 -2.444 0.108 +0.16", "Si18 -0.112 -2.444 2.717 +0.16"]}, "references": {"N_Si(-1)": "One N lies 0.76 Å from a 4-fold site of Si, with 3 Si at 1.83 Å."}, "primitive_cell_Å": ["0.0000 2.7221 -2.7221", "-2.7221 -2.7221 0.0000", "0.0000 2.7221 2.7221"], "supercell_matrix": [[-3, -6, -3], [-3, 0, 3], [-3, 0, -3]], "nearest_image_Å": 16.3}, "run_times": ["r²SCAN relaxation in VASP, with core levels, a triplet's single point and Bader charges (217 atoms): 1,611 s on 16 vCPUs (AMD EPYC).", "r²SCAN relaxation of the perfect cell in VASP, with core levels and Bader charges (216 atoms): 645 s on 16 vCPUs (AMD EPYC).", "r²SCAN relaxation in VASP, with core levels and a triplet's single point (216 atoms): 1,553 s on 16 vCPUs (AMD EPYC).", "r²SCAN single point in VASP, and its Bader charges in critic2 (216 atoms): 600 s on 16 vCPUs (AMD EPYC).", "r²SCAN single points without a core hole and with each, in VASP, from a semilocal warm-up, 3 runs (216 to 217 atoms): 972 to 3,181 s each on 16 vCPUs (AMD EPYC).", "HSE06 single point without a core hole, in VASP, from a semilocal warm-up, 3 runs (216 to 217 atoms): 1,399 to 2,410 s each on 16 vCPUs (AMD EPYC).", "HSE06 single point with a core hole, in VASP, from a semilocal warm-up, 5 runs (216 to 217 atoms): 1,426 to 3,189 s each on 16 vCPUs (AMD EPYC, Intel Xeon).", "PBEsol single points without a core hole and with each, in VASP, from a semilocal warm-up, 3 runs (216 to 217 atoms): 415 to 1,102 s each on 16 vCPUs (AMD EPYC).", "PBEsol single point without a core hole, in VASP, from a semilocal warm-up (216 atoms): 205 s on 16 vCPUs (AMD EPYC)."]}